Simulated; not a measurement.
{"formula": "HfNb3O6", "space_group": "R-3", "property": "self-trapping of a carrier as a small polaron", "of": {"carrier": "hole"}, "method": {"name": "r²SCAN supercell at one k-point, searched from several distortions in PBEsol, with the carrier's self-interaction avoided by taking its energy from an orbital of the distorted, neutral cell and its forces from a run with a twentieth of it, and corrected for the cell's size", "program": "VASP 6.6.1, with our DFT code for the permittivities, and pydefect 0.10.1 for the correction", "known_error": "In 34 cases in oxides and halides, of which only three were free holes, it agreed with measurement on whether a carrier traps itself."}, "notes": ["The values leave out spin–orbit coupling.", "The remaining notes are on the crystal's structure and ground state.", "The gap in r²SCAN is typically 20 to 30% too narrow, by our tests."], "caution": "Some of these results are doubtful; see the notes after them.", "structure": {"cell": {"a": 8.152, "c": 14.552}, "sites": [["Hf", "6c", 0, 0, 0.2246], ["Nb", "18f", 0.0212, 0.21, 0.4226], ["O", "18f", 0.0222, 0.204, 0.6726], ["O", "18f", 0.0818, 0.5044, 0.8305]], "relaxed_in": "r²SCAN", "starting_structure": "a guess, made by putting other elements into another crystal's structure, and relaxing or resizing it with learned potentials"}, "values": {"trapping_energy_eV": null}, "ground_state": {"method": "r²SCAN", "program": "our DFT code", "energy_above_hull_meV_per_atom": 0, "magnetic_order": "none"}, "notes_on_the_results": {"notes": ["The supercell has 80 atoms, and its images lie 10.6 Å apart. In that cell, at one k-point, VASP relaxed seven starting distortions with PBEsol, in which none bound the hole, and then the likeliest of them with r²SCAN. In r²SCAN, at that k-point, the undistorted cell's highest filled orbital is 86% on Nb and 12% on O, counting only what lies within spheres about the atoms. The hole's level is the energy of the highest filled orbital of the distorted, neutral cell.", "The numbers below aren't settled, and the hole may not be trapped at all, since it is spread over many atoms, and bound only by the correction for the cell's size.", "A localised hole gains only 0.02 eV over a free one at the valence-band top, which is too little to tell whether it traps itself. Its level lies 0.53 eV above that edge, and the distortion costs 0.51 eV of that. In this small cell the hole is on the verge of spreading out, so these numbers are for the lowest-energy structure in which it stayed localised. The true polaron may be a little wider, with a slightly different energy, and its level's depth is less certain than usual.", "21% of its orbital is on one Nb, with 36% in all on two more Nb nearby. The first Nb's 5 bonds to O, of 2.05 to 2.29 Å, shorten by between 0.02 and 0.09 Å, and its 4 bonds to Nb, of 2.79 to 2.85 Å, lengthen by between 0.04 and 0.12 Å.", "These energies already include pydefect's correction for the cell's small size, mostly for the ions' polarisation beyond it. It lowers the hole's energy by 0.16 eV and deepens its level by 0.29 eV, but those parts depend on the supercell, and only the totals belong to the crystal. The correction uses a high-frequency permittivity of 6.1 to 6.4 by axis, and a static permittivity of 12.9 to 13.1 by axis.", "Starting from a distortion around O didn't leave the hole there in PBEsol.", "Hopping barrier: not settled, since hops are searched for in PBEsol, which doesn't hold the hole in this state."]}, "run_times": {"this_property": ["Our DFT code, r²SCAN single point (20 atoms, 50 k-points): 10 s on 4 vCPUs (Intel Xeon).", "Our DFT code, r²SCAN DFPT Γ-point phonons, permittivity and Born charges with their ground state (20 atoms, 80 k-points, 6×6×6 k-mesh for the field's response in a reduced basis): 13 min on 16 vCPUs (Intel Xeon).", "pydefect, finite-size charge corrections, 3 runs: 2 to 3 s each on 4 vCPUs (Intel Xeon), summing to 8 s."]}}